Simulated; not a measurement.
{"formula": "Ca2MgZn4Ga3", "space_group": "P-4m2", "property": "Bader charges", "method": {"name": "r²SCAN, with Bader's analysis of the density", "program": "our DFT code", "known_error": "In our tests on over 100 crystals, our DFT code's and VASP's mean charges of an element differed by 0.01 e in the median, and by about 0.3 e at most, in perchlorates, where our DFT code's match a calculation with all the electrons."}, "notes": ["Sites are numbered by element in the order of the structure's list, and are given only where an element's atoms differ by 0.05 e or more.", "A Bader charge is not an oxidation state: in a salt it's usually smaller, and in an alloy it also counts how the atoms share the space.", "Our own script averages the atoms' charges, and gives any maximum of the density on a bond between two like atoms of a non-metal or metalloid to those atoms.", "Electrons between the atoms, as in an electride, count as an atom's unless the density has a maximum there."], "values": {"mean_charges_e": {"Ca": 1.39, "Mg": 1.45, "Zn": -0.58, "Ga": -0.64}, "charges_of_unlike_sites_e": {"Zn1": -0.17, "Zn2": -0.16, "Zn3": -0.98, "Ga1": -0.77, "Ga2": -0.58}, "mean_basin_volumes_Å3": {"Ca": 14.8, "Mg": 7.3, "Zn": 21.9, "Ga": 23.5}}, "structure": {"cell": {"a": 4.206, "c": 11.012}, "sites": [["Ca", "2g", 0, 0.5, 0.2618], ["Mg", "1a", 0, 0, 0], ["Zn", "1c", 0.5, 0.5, 0.5], ["Zn", "1d", 0, 0, 0.5], ["Zn", "2g", 0, 0.5, 0.8551], ["Ga", "1b", 0.5, 0.5, 0], ["Ga", "2g", 0, 0.5, 0.6319]], "relaxed_in": "r²SCAN", "starting_structure": "a calculated one from the Alexandria database"}, "ground_state": {"method": "r²SCAN", "program": "our DFT code", "energy_above_hull_meV_per_atom": 44, "magnetic_order": "none"}, "run_times": {"this_property": ["Our DFT code, r²SCAN single point with Bader charges (10 atoms, 432 k-points): 37 s on 4 vCPUs (AMD EPYC)."]}}